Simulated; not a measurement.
{"formula": "MgCdMnF6", "space_group": "P-31c", "property": "band gap", "method": {"name": "HSE06, without phonons or spin–orbit coupling", "program": "dft"}, "notes": ["Excitations within a partly filled d shell can absorb light far below this gap.", "The remaining notes are on the crystal's structure and ground state.", "r²SCAN+U can choose the wrong magnetic order, or give one to a crystal that really has none."], "caution": "The crystal's structure or ground state is in some doubt; see the notes after the results.", "structure": {"cell": {"a": 5.416, "c": 8.965}, "sites": [["Mg", "2c", "1/3", "2/3", 0.25], ["Cd", "2d", "2/3", "1/3", 0.25], ["Mn", "2b", 0, 0, 0], ["F", "12i", 0.0343, 0.3502, 0.1286]], "relaxed_in": "r²SCAN+U (U = 1.7 eV on Mn)", "starting_structure": "a calculated one from the Alexandria database"}, "values": {"band_gap_eV": 4.38, "gap_type": "direct", "valence_top_at": "Γ", "conduction_bottom_at": "Γ", "least_direct_gap_eV": 4.38, "sizes_of_the_largest_moments_within_atomic_spheres_μB": {"Mn": 4.32}}, "ground_state": {"method": "r²SCAN+U", "program": "dft", "energy_above_hull_meV_per_atom": 53, "band_gap_eV": 3.21, "magnetic_order": "antiferromagnetic", "kind_of_order_is_decided_in_this_method": false}, "notes_on_the_results": {"notes": ["The remaining notes are on the crystal's structure and ground state.", "The magnetic order is undecided, since the lowest states are too close to rank with confidence.", "The gap depends on the order: in r²SCAN+U and on the same k-points, another state, with a net moment of 5.0 μB per formula unit, has a gap that is 0.27 eV narrower."], "on_the_method": {"known_error": "We have no test on such salts of divalent manganese, and in our tests on ten ionic halides without moments, to which it gave 4 to 6 eV, HSE06 was 1.1 to 2.6 eV narrower than the measured band gap."}}, "run_times": {"this_property": ["HSE06 single point (18 atoms, 24 k-points, spin-polarised): 23 s on 16 vCPUs (Intel Xeon)."]}}